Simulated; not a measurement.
{"formula": "Mo2RuB2", "space_group": "Pnnm", "property": "plasma frequency and Fermi velocity", "method": {"name": "r²SCAN", "program": "The DFT code and BoltzTraP2 26.3.1", "known_error": "In our tests on 28 metals, its plasma frequencies missed the measured ones by 13% in the median and were mostly too high, most of all in the magnets Fe and FeSn, at 1.7 and 2.6 times the measured."}, "notes": ["BoltzTraP2 interpolated the bands from 2907 irreducible k-points. The sums over the Fermi surface are at 300 K, without spin–orbit coupling. The plasma frequency is Drude's, unscreened. All electrons are taken to have one mean free path λ, which isn't calculated. Correlations that make electrons heavier are left out."], "structure": {"cell": {"a": 7.473, "b": 9.578, "c": 3.077}, "sites": [["Mo", "4g", 0.0775, 0.1389, 0], ["Mo", "4g", 0.3075, 0.8693, 0], ["Ru", "4g", 0.1187, 0.6069, 0], ["B", "4g", 0.3788, 0.2662, 0], ["B", "4g", 0.3857, 0.46, 0]], "relaxed_in": "r²SCAN", "starting_structure": "a calculated one from the Materials Project"}, "values": {"plasma_frequency_eV": 3.55, "rms_fermi_velocity_1e5_m_per_s": 2.83, "resistivity_times_mean_free_path_1e-16_ohm_m2": 12.4, "lowest_plasma_frequency_eV": 2.86, "highest_plasma_frequency_eV": 4.08, "resistivity_times_mean_free_path_along_best_axis_1e-16_ohm_m2": 8.92, "resistivity_times_mean_free_path_along_worst_axis_1e-16_ohm_m2": 20.9}, "ground_state": {"method": "r²SCAN", "program": "dft", "energy_above_hull_meV_per_atom": 15, "magnetic_order": "none"}, "notes_on_the_results": {"notes": ["The plasma frequency is 4.08 eV along c, 3.61 along b and 2.86 along a, with a root mean square of 3.55.", "The resistivity times λ is 8.92 × 10⁻¹⁶ Ω m² along c, 12.3 along b and 20.9 along a, with a harmonic mean of 12.4."]}, "run_times": {"this_property": ["r²SCAN single point with band energies, 13 runs (20 atoms, 216 k-points): from 8 s (bands at 75 k-points) to 39 s (bands at 560 k-points) on 16 vCPUs, summing to 5.7 min.", "BoltzTraP2, band interpolation and Boltzmann transport, 5 runs (20 atoms): from 3 s (11 bands, 75 irreducible k-points) to 61 s (14 bands, 2,907 irreducible k-points) on 4 vCPUs (AMD EPYC), summing to 79 s.", "Together these used 97 vCPU-minutes."]}}